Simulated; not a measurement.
{"formula": "LiTiS2", "space_group": "P-3m1", "property": "surface energy and work function", "of": {"face": "(1 0 -1 2)", "termination": "S, with LiTi at 0.30 Å beneath it as cut"}, "method": {"name": "r²SCAN on a slab", "program": "dft", "known_error": "In our r²SCAN tests on four faces of Fe and Ni, work functions were 0.25 to 1.0 eV too low, and Fe's mean surface energy matched measurement; other magnets' are untested."}, "notes": ["The slab was started in the crystal's magnetic order, and no other was tried at the face.", "The surface stress is rough: in our test on one face of a metal, it went from 0.8 to 1.9 N/m with the mesh and the thickness.", "The moments are sizes, for each element's outermost atoms, however deep those lie. Each is within a sphere whose radius is about 0.4 of its atom's shortest bond, so a change in that bond at the face changes the value by that alone.", "The cut breaks 13.3 Li–S (2.59 Å) and 6.7 Ti–S (2.48 Å) bonds per nm², for the two new faces together.", "The slab is bare and stoichiometric. A learned potential (PET-OMat) chose its cut and starting positions, from which r²SCAN relaxed it. A reconstruction may have been missed, and no other thickness was tried.", "The remaining notes are on the crystal's structure and ground state.", "Without a U, r²SCAN can turn an insulating sulfide or selenide with moments into a metal, as r²SCAN did GaV₄S₈ in our tests, though most such metals had no gap in HSE06 either.", "r²SCAN can give a metal moments that are too large, or that the real one lacks, and can choose the wrong order."], "caution": "The crystal's structure or ground state is in some doubt; see the notes after the results.", "values": {"surface_energy_J_per_m2": 0.54, "work_function_eV": 4.05, "tensile_surface_stress_averaged_over_directions_N_per_m": 0.9, "outer_atoms_move_out_from_slab_middle_A": {"S": 0.04}, "moment_within_spheres_of_topmost_atoms_μB": {"Ti": 0.56}, "their_moment_within_spheres_in_the_crystal_μB": {"Ti": 0.67}}, "structure": {"cell": {"a": 3.479, "c": 6.158}, "sites": [["Li", "1a", 0, 0, 0], ["Ti", "1b", 0, 0, 0.5], ["S", "2d", "1/3", "2/3", 0.2647]], "relaxed_in": "r²SCAN", "starting_structure": "a measured one from the Crystallography Open Database", "slab": {"atoms": 20, "thickness_A": 10.8, "surface_cell": {"a": 3.48, "b": 8.62, "gamma": 90.0}}}, "ground_state": {"method": "r²SCAN", "program": "dft", "energy_above_hull_meV_per_atom": 0, "magnetic_order": "ferromagnetic", "kind_of_order_is_decided_in_this_method": false}, "notes_on_the_results": {"notes": ["The remaining notes are on the crystal's structure and ground state.", "The magnetic order is undecided, since the lowest states are too close to rank with confidence."]}, "run_times": {"this_property": ["The learned potential PET-OMat, first guess at the structure, which DFT may not use (4 atoms): 11 s on 4 vCPUs (AMD EPYC).", "The learned potential PET-OMat, screening and relaxations of candidate slabs, 3 runs (at most 96 atoms): from 23 s (1 face) to 2.0 min (12 faces) on 16 vCPUs (Intel Xeon), summing to 2.8 min.", "r²SCAN relaxation in a fixed cell, 4 runs (spin-polarised, cell with vacuum): from 35 s (16 atoms, 66 k-points, 5 steps) to 58 s (24 atoms, 66 k-points, 6 steps) on 16 vCPUs, summing to 3.0 min.", "r²SCAN single point, 5 runs (spin-polarised): from 13 s (16 atoms, 144 k-points, cell with vacuum) to 56 s (24 atoms, 144 k-points, cell with vacuum) on 16 vCPUs, summing to 2.3 min.", "r²SCAN single point (4 atoms, 3,168 k-points, spin-polarised): 1.8 min on 4 vCPUs (Intel Xeon).", "Together these used 2.3 vCPU-hours.", "These runs were for 3 cuts of its faces together."]}}